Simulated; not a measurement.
{"formula": "C", "space_group": "Fd-3m", "property": "band gap under pressure", "method": {"name": "r²SCAN, from cells of slightly less and more volume with the shape and atoms relaxed, at 0 K", "program": "dft", "known_error": "In our tests of r²SCAN on nine mostly stiff crystals without moments, the gap's dE/d ln V was on average 1.0 eV from the measured one and its dE/dP 7 meV per GPa, though a soft crystal's error per GPa can be many times that."}, "notes": ["The remaining notes are on the crystal's structure and ground state.", "A real form can lie above another if it is made at high pressure or temperature. DFT can also misrank two forms, as r²SCAN puts rutile above anatase, and hcp Co above bcc.", "The gap in r²SCAN is typically 20 to 30% too narrow, by our tests."], "caution": "The crystal's structure or ground state is in some doubt; see the notes after the results.", "structure": {"origin_choice": 2, "cell": {"a": 3.56}, "sites": [["C", "8a", 0.125, 0.125, 0.125]], "relaxed_in": "r²SCAN", "starting_structure": "a measured one from the Crystallography Open Database"}, "values": {"gap_slope_with_pressure_meV_per_GPa": 5.2, "gap_slope_with_log_volume_eV": -2.35, "least_direct_gap_slope_with_log_volume_eV": -2.83, "hydrostatic_bulk_modulus_GPa": 451}, "measured": ["The measured bulk modulus is 441.8 GPa, by GHz ultrasonic interferometry, on a single crystal (quoted by Liu et al., Scientific Reports, 2017).", "Crystals usually soften as they warm, so a modulus that is measured at room temperature tends to lie below the true one at 0 K.", "Measured: bulk modulus 445 GPa (diamond, single crystal).", "Measured: bulk modulus 443 GPa (diamond).", "Measured: bulk modulus 420 GPa (diamond, single crystal).", "Measured: pressure slope of the gap 5 meV/GPa (diamond, single crystal, indirect gap, natural diamond).", "Measured: pressure slope of the gap 5 meV/GPa (diamond, indirect gap)."], "ground_state": {"method": "r²SCAN", "program": "dft", "energy_above_hull_meV_per_atom": 113, "band_gap_eV": 4.36, "magnetic_order": "none"}, "notes_on_the_results": {"notes": ["With 2% less and more volume (steps of 0.02 in ln V), and the shape and atoms relaxed, the pressure changes by +9.35 and −8.69 GPa, which is a bulk modulus of 451 GPa.", "The r²SCAN gap changes by +47 meV when squeezed and by −47 meV when stretched, so dE/d ln V is −2.35 eV and dE/dP is 5.2 meV per GPa.", "The least direct gap changes by +57 meV when squeezed and by −57 meV when stretched, so its dE/d ln V is −2.83 eV and its dE/dP is 6.3 meV per GPa.", "The remaining notes are on the crystal's structure and ground state.", "Another structure of this formula, a measured one (COD 1200018) in space group R-3m, whose strongest bonds, judged by their lengths, form layers, lies 113 meV per atom below the crystal."]}, "run_times": {"this_property": ["r²SCAN relaxation in a fixed cell, 3 runs (2 atoms, 15×15×15 k-mesh, 1 step): 1 to 2 s each on 4 vCPUs, summing to 4 s.", "r²SCAN single point with band energies, 3 runs (2 atoms, 9×9×9 k-mesh, bands at 74 k-points): 1 to 2 s each on 4 vCPUs, summing to 4 s.", "Together these used 32 vCPU-seconds."]}}